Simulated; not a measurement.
{"formula": "Rb5PuO4", "space_group": "P-1", "property": "orbital make-up of the electronic states", "method": {"name": "r²SCAN+rVV10, with Löwdin's projections of the states", "program": "our DFT code", "known_error": "In our tests on 61 crystals, our DFT code and VASP agreed within 0.05 eV on a centre and 1 point on a share nine times in ten, but another choice of orbitals often changes a share by 10 to 60% of itself, and typically moves a centre by 0.1 eV, or by 0.3 for an early metal's d and 0.7 for a metal's p."}, "notes": ["Our DFT code projects the states on free atoms' orbitals, made orthogonal by Löwdin's method, and our own script averages over energy, so counts and shares are approximate.", "A shell's centre is the mean energy of the middle 80% of its filled states, over all its element's atoms, and its marks are the means around their 10% and 90% points. Its count includes its share of the bonds, so a formally empty shell has one too.", "What a shell has below the lowest energy that is counted, as in the 2s bands of N, O and F, is left out, so its count can be short.", "Energies are from the valence-band top, and states are counted down to −12 eV, or −17 for Rb 4p. A shell may have gaps between its marks, so its centre is a mean and needn't be a level. Weight in a distant band can pull a mark far out, and the centre too.", "In reality the 5f states of Pu are much changed by spin–orbit coupling and by correlation, which are left out, so their figures are only a rough guide.", "The shares of the highest filled and the lowest empty state are means over any states that are degenerate with them. Those within 0.3 eV can differ, since a flatter band nearby can outweigh that state.", "The d shell of Pu is wide enough to take in part of the neighbours' states, so its weight in the filled states can be too high.", "These states are calculated without spin–orbit coupling, which would split Rb 4p.", "The remaining notes are on the crystal's structure and ground state.", "A partly filled 5f shell has several states in r²SCAN, and a calculation can end in one that is up to 0.1 eV per atom above the lowest, with another gap and another ranking of the magnetic orders. An order of the 5f electrons can distort a crystal far more here than it really does: in our tests it strained a cubic one by 3.5%.", "r²SCAN puts the filled 5f levels of plutonium too high and the empty ones too low, so the real gap may be much wider than r²SCAN's, as it was by 1.5 to 2 eV in our tests of three dioxides.", "The ground state's two gaps alone don't show whether spin–orbit coupling has inverted the bands.", "With spin–orbit coupling a gap in r²SCAN+rVV10 is usually too narrow, unless the bands are inverted, so it needn't be nearer the real one than the gap without.", "r²SCAN+rVV10 can choose the wrong magnetic order, or give one to a crystal that really has none."], "caution": "Some of these results are doubtful; see the notes after them.", "values": {"filled_shells": {"Rb 4p": {"electrons_per_atom": 5.9, "centre_eV": -12.33, "lower_mark_eV": -12.9, "upper_mark_eV": -11.9}, "Pu 6d": {"electrons_per_atom": 1.4, "centre_eV": -3.31, "lower_mark_eV": -3.7, "upper_mark_eV": -2.6}, "Pu 5f": {"electrons_per_atom": 4.9, "centre_eV": -0.98, "lower_mark_eV": -2.8, "upper_mark_eV": -0.1}, "O 2p": {"electrons_per_atom": 5.0, "centre_eV": -2.73, "lower_mark_eV": -3.6, "upper_mark_eV": -1.9}}, "shares_within_0.3_eV_of_the_valence_band_top_percent": {"Pu 5f": 59, "O 2p": 11, "the rest": 30}, "shares_within_0.3_eV_of_the_conduction_band_bottom_percent": {"Pu 5f": 5, "O 2p": 4, "the rest": 90}, "shares_of_the_highest_filled_state_percent": {"Pu 5f": 74, "O 2p": 13, "the rest": 13}, "shares_of_the_lowest_empty_state_percent": {"O 2p": 3, "the rest": 97}}, "structure": {"cell": {"a": 3.691, "b": 7.633, "c": 10.235, "alpha": 90.14, "beta": 96.28, "gamma": 90}, "sites": [["Rb", "1a", 0, 0, 0], ["Rb", "2i", 0.416, 0.2686, 0.7231], ["Rb", "2i", 0.416, 0.7293, 0.723], ["Pu", "1c", 0, 0.5, 0], ["O", "2i", 0.063, 0.5008, 0.2085], ["O", "2i", 0.5, 0.3003, 0.0001]], "relaxed_in": "r²SCAN+rVV10", "starting_structure": "a calculated one from the Alexandria database"}, "ground_state": {"method": "r²SCAN+rVV10", "program": "our DFT code", "energy_above_hull_meV_per_atom": 40, "magnetic_order": "antiferromagnetic"}, "notes_on_the_results": {"notes": ["The highest energy at which Rb 4p holds most of the states is −11.84 eV, and the next band begins 7.90 eV above that.", "The rest of the states lies in shells that aren't named, such as most elements' outer s, or in no orbital, as between the atoms. At the conduction-band bottom it is so large that the named shells are a poor description. Most metals' empty p shells aren't projected on, so their neighbours' counts and shares take in part of that weight.", "The remaining notes are on the crystal's structure and ground state.", "The crystal's structure is within 0.1 Å of space group P2/m.", "The crystal's relaxation began in space group C2/m with 10 atoms in the primitive cell, and didn't keep that symmetry.", "The ground state's moments on plutonium are the spins alone, without the orbital moments that spin–orbit coupling brings. The real moments on plutonium, and their order, may be quite different, or they may vanish."]}, "run_times": {"this_property": ["Our DFT code, r²SCAN+rVV10 single point with density of states (20 atoms, 48 k-points, 384-point k-mesh for the density of states, spin-polarised): 3.0 min on 16 vCPUs (Intel Xeon)."]}}